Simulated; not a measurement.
{"material": "amorphous SiO₂/largely crystalline HfO₂ with an oxide layer of 75% V and 25% Sr", "family": "dipole layers between amorphous silica and largely crystalline hafnia", "design": {"dopant": "V", "codopant": "Sr", "share": 25}, "added_cations_1e14_per_cm2": {"Sr": 1.81, "V": 5.44}, "method": "Learned potentials made this structure. NEP89 quenched the two films, and PET-MAD relaxed them, and then, with every mass set to 25 u, melted the middle of the stack at 5000 K, held it at 3200 K for 4.5 ps, cooled it to 1400 K in 9 ps and then to 100 K, and relaxed it. r²SCAN at 500 eV (PAW, Γ point, dipole correction) then relaxed it for up to 12 steps, towards 0.12 eV/Å. Atoms tagged 0 stayed where the potentials put them, and those tagged 2 moved as one body. The undoped stacks' and crystalline oxides' values were calculated beforehand in the DFT code, with the same PAW files. A threshold shift is the vacuum step of a blank, which is the same stack with a layer of HfO₂, less this stack's.", "check_against_measurements": "This method missed its check: for six elements, differences between mean shifts were 0.32 V off, where 0.25 was allowed and predicting no change gives 0.44. That supports a large change's direction, and not its size. The other quantities are unchecked. Measured with Sr alone, in other stacks: the most negative of five caps of unknown dose (Kirsch et al., Applied Physics Letters, 2008), whose shifts were 0.25 to 0.6 V in size (Sivasubramani et al., VLSI Symposium 2007). No measured shift was compared for V.", "limits": "There is no silicon channel, gate metal or fixed charge, and the layer was put at the interface by hand. The potentials have no explicit long-range electrostatics. PET-MAD's energies favour large dipoles more than r²SCAN's do, so it probably exaggerates differences between layers. The slab's free faces can set its gap. The melt's height is fixed by an assumed volume for each oxide, which the added thickness mostly repeats.", "note": "This is one small glass. Its step scatters from glass to glass by 0.6 to 1.2 V, depending on the layer, so only the mean of many is a prediction. A state's shares are as the DFT code divides it among the atoms, and another division would give other shares.", "zero_of_the_shifts": "The blank only adds HfO₂ to HfO₂, which should shift nothing, yet its vacuum step lies 0.26 ± 0.05 V from that of the stack with no layer, for an unknown cause. So the zero of these shifts is unsure by about that much, and those from the blank were mostly more negative than the measured ones.", "threshold_shift_of_all_cells_V": {"mean": -0.378, "standard_error": 0.071, "cells": 126, "mean_from_the_stack_with_no_layer": -0.111}, "r2SCAN": {"vacuum_step_hafnia_less_silica_eV": -0.987, "slab_gap_eV": 2.597, "highest_filled_state_shares": {"O": 0.96, "Si": 0.0, "Hf": 0.04, "Sr": 0.0, "V": 0.0}, "lowest_empty_state_shares": {"O": 0.27, "Si": 0.01, "Hf": 0.01, "Sr": 0.01, "V": 0.71}, "threshold_shift_V": -1.399, "largest_force_left_eV_per_angstrom": 0.098, "dopants": {"Sr": {"effective_coordination_number": 6.53, "oxygen_bond_angstrom": 2.569, "share_of_its_oxygens_on_Si": 0.46, "share_of_its_oxygens_on_Hf": 0.23}, "V": {"effective_coordination_number": 3.67, "oxygen_bond_angstrom": 1.703, "share_of_its_oxygens_on_Si": 0.3, "share_of_its_oxygens_on_Hf": 0.39}}, "Si_O_Si_bridges": 43, "oxygens_on_one_Si": 10, "O_O_bonds": 0}, "structure_from_the_learned_potentials": {"cell_angstrom": [10.5, 10.5, 30.0], "elements": "O Si Si Si O O O Si O O O Si Si O Si O Si Si Si O Si O O Si O O O Si Si O O O O O Si O O Si O O Si O O O O Si O O Si O O O O Si O Si O O O Si Si O O Si O O O O O O O O Hf O O Hf O O O O Hf O O Hf Hf O Hf O O O Hf O Hf O O O O O Hf O Hf O O O Hf O O Hf O O Hf Hf O O Hf O O O O Hf Hf O O O O Hf O Hf O O Hf O O O Hf O O O Hf O Hf O O Hf Sr O Sr O V V O O V O O O O O O V O V O O O V O O O", "tags": "1110001111100100011011100101100111000101100000110010101100000111001000012121221112122112221111122121211122121111212222112211112222121122222211211111111111111111111111111", "positions_angstrom": [[2.134, 3.37, 11.806], [1.052, 7.194, 16.092], [6.586, 7.103, 9.33], [1.159, 3.825, 6.116], [6.919, 7.622, 6.132], [6.469, 1.469, 6.353], [10.125, 4.003, 9.98], [9.558, 2.653, 10.734], [4.322, 8.91, 20.481], [7.826, 10.342, 11.051], [0.963, 10.074, 11.042], [8.874, 3.632, 6.441], [10.361, 4.846, 8.616], [4.674, 6.934, 18.975], [3.841, 4.795, 5.92], [1.033, 4.197, 7.702], [7.846, 0.888, 7.03], [7.303, 1.041, 10.09], [4.241, 0.233, 10.078], [4.77, 3.497, 5.521], [7.82, 6.06, 11.631], [9.949, 1.281, 9.93], [1.678, 8.866, 13.229], [8.081, 8.376, 7.015], [1.217, 0.791, 8.352], [7.89, 2.47, 10.62], [1.856, 8.238, 7.533], [2.989, 8.401, 14.082], [0.402, 0.041, 9.561], [8.982, 2.022, 6.735], [10.392, 9.069, 8.985], [6.466, 5.53, 12.364], [5.667, 7.731, 10.576], [9.332, 4.443, 15.381], [2.26, 1.358, 7.25], [3.602, 4.779, 7.519], [3.718, 9.927, 8.743], [8.041, 9.138, 12.096], [2.317, 4.683, 5.327], [6.901, 2.903, 13.792], [3.538, 2.912, 11.18], [7.567, 8.204, 8.575], [1.594, 2.268, 6.101], [10.159, 4.002, 5.49], [4.715, 6.122, 5.598], [6.066, 3.047, 6.404], [2.932, 1.761, 13.664], [5.684, 0.968, 9.987], [0.318, 7.854, 8.009], [0.245, 6.421, 8.782], [9.452, 9.46, 12.857], [8.157, 9.908, 6.474], [4.356, 9.787, 11.407], [4.162, 3.597, 8.461], [10.066, 2.604, 12.229], [5.184, 8.492, 11.945], [7.372, 3.883, 5.879], [3.384, 2.216, 8.062], [7.768, 0.681, 8.616], [3.17, 9.232, 7.367], [5.41, 7.195, 6.608], [3.96, 3.94, 9.996], [7.465, 5.897, 10.019], [0.558, 9.88, 12.62], [5.585, 6.609, 8.123], [2.811, 0.039, 6.473], [3.258, 1.412, 10.59], [9.612, 7.793, 6.888], [8.996, 4.578, 7.764], [4.389, 8.449, 6.676], [5.712, 3.369, 7.976], [4.149, 7.838, 13.03], [4.207, 10.484, 24.244], [0.971, 5.798, 16.982], [5.679, 10.485, 22.859], [3.038, 0.004, 20.605], [2.914, 8.742, 24.616], [8.199, 6.983, 22.665], [7.022, 8.771, 20.902], [9.832, 7.014, 18.998], [0.447, 1.563, 18.533], [8.202, 3.484, 22.666], [1.813, 8.691, 21.016], [4.207, 3.485, 24.247], [6.791, 5.237, 23.151], [9.552, 8.919, 20.574], [3.26, 3.177, 20.63], [5.674, 6.986, 22.857], [0.108, 1.734, 24.667], [0.107, 8.736, 24.67], [8.305, 3.436, 20.519], [7.022, 5.246, 21.065], [0.602, 5.486, 19.292], [9.506, 1.773, 19.951], [9.55, 5.115, 20.579], [2.954, 10.486, 22.658], [5.355, 8.733, 24.672], [7.119, 6.916, 19.096], [9.459, 3.484, 24.247], [1.825, 5.205, 20.907], [1.54, 5.239, 23.145], [1.912, 7.087, 19.094], [2.781, 2.569, 18.61], [10.426, 2.01, 16.669], [1.544, 1.736, 23.144], [0.423, 6.988, 22.854], [4.843, 4.103, 17.798], [6.794, 1.735, 23.152], [7.193, 8.711, 17.259], [1.756, 1.809, 21.038], [5.848, 8.601, 19.097], [8.484, 7.024, 20.537], [5.679, 3.486, 22.86], [7.22, 1.745, 21.114], [1.543, 8.737, 23.142], [0.428, 10.486, 22.853], [0.106, 5.236, 24.67], [5.352, 5.236, 24.673], [2.208, 0.431, 16.797], [5.926, 5.241, 19.29], [9.457, 6.985, 24.247], [8.205, 10.479, 22.666], [2.661, 3.7, 16.241], [6.961, 0.066, 18.931], [1.581, 10.487, 19.171], [8.296, 0.085, 20.519], [2.952, 3.487, 22.663], [9.462, 10.482, 24.246], [8.165, 5.237, 24.62], [8.168, 1.737, 24.622], [0.549, 8.694, 19.095], [2.912, 5.241, 24.616], [3.78, 9.636, 14.876], [9.547, 10.272, 18.272], [6.792, 8.735, 23.15], [2.947, 6.994, 22.661], [0.426, 3.487, 22.854], [2.915, 1.738, 24.615], [4.204, 6.987, 24.245], [5.356, 1.735, 24.673], [3.277, 6.998, 20.502], [4.326, 4.944, 20.507], [8.165, 8.734, 24.623], [0.577, 3.886, 16.323], [9.074, 1.969, 14.48], [2.468, 7.389, 15.237], [5.229, 0.984, 13.789], [7.814, 6.578, 14.689], [9.163, 5.847, 14.328], [1.485, 2.349, 13.156], [8.21, 7.646, 11.576], [10.481, 6.895, 14.859], [3.766, 2.976, 17.238], [4.56, 1.539, 16.362], [0.935, 3.349, 14.373], [0.623, 0.734, 13.483], [4.386, 9.637, 17.827], [7.294, 3.818, 18.93], [6.505, 9.1, 12.793], [5.823, 4.066, 13.198], [0.757, 8.432, 17.048], [3.707, 10.467, 16.511], [4.835, 2.913, 12.16], [4.325, 1.558, 20.596], [7.691, 0.579, 16.071], [7.914, 10.183, 17.449], [4.877, 4.498, 14.393], [9.039, 5.445, 12.537], [0.454, 3.679, 18.451]]}, "structure_after_r2SCAN": {"cell_angstrom": [10.5, 10.5, 30.0], "elements": "O Si Si Si O O O Si O O O Si Si O Si O Si Si Si O Si O O Si O O O Si Si O O O O O Si O O Si O O Si O O O O Si O O Si O O O O Si O Si O O O Si Si O O Si O O O O O O O O Hf O O Hf O O O O Hf O O Hf Hf O Hf O O O Hf O Hf O O O O O Hf O Hf O O O Hf O O Hf O O Hf Hf O O Hf O O O O Hf Hf O O O O Hf O Hf O O Hf O O O Hf O O O Hf O Hf O O Hf Sr O Sr O V V O O V O O O O O O V O V O O O V O O O", "tags": "1110001111100100011011100101100111000101100000110010101100000111001000012121221112122112221111122121211122121111212222112211112222121122222211211111111111111111111111111", "positions_angstrom": [[2.028, 3.358, 11.683], [1.018, 7.182, 15.896], [6.586, 7.104, 9.306], [1.159, 3.825, 6.116], [6.919, 7.622, 6.132], [6.469, 1.469, 6.353], [10.114, 4.008, 9.974], [9.521, 2.648, 10.67], [4.312, 8.866, 20.231], [7.746, 10.376, 11.078], [0.914, 10.146, 11.033], [8.874, 3.632, 6.441], [10.361, 4.846, 8.616], [4.648, 6.926, 18.669], [3.841, 4.795, 5.92], [1.033, 4.197, 7.702], [7.846, 0.888, 7.03], [7.27, 1.06, 10.07], [4.235, 0.247, 10.062], [4.77, 3.497, 5.521], [7.78, 6.065, 11.576], [9.897, 1.292, 9.846], [1.627, 8.839, 13.128], [8.081, 8.376, 7.015], [1.217, 0.791, 8.352], [7.854, 2.495, 10.58], [1.856, 8.238, 7.533], [2.949, 8.347, 13.937], [0.374, 0.055, 9.539], [8.982, 2.022, 6.735], [10.392, 9.069, 8.985], [6.406, 5.58, 12.296], [5.658, 7.741, 10.523], [9.292, 4.46, 15.264], [2.26, 1.358, 7.25], [3.602, 4.779, 7.519], [3.718, 9.927, 8.743], [7.997, 9.132, 12.076], [2.317, 4.683, 5.327], [6.802, 2.974, 13.777], [3.479, 2.924, 11.155], [7.567, 8.204, 8.575], [1.594, 2.268, 6.101], [10.159, 4.002, 5.49], [4.715, 6.122, 5.598], [6.066, 3.047, 6.404], [2.874, 1.742, 13.516], [5.656, 1.017, 9.946], [0.318, 7.854, 8.009], [0.245, 6.421, 8.782], [9.41, 9.451, 12.817], [8.157, 9.908, 6.474], [4.391, 9.811, 11.393], [4.162, 3.597, 8.461], [10.017, 2.526, 12.162], [5.167, 8.468, 11.895], [7.372, 3.883, 5.879], [3.384, 2.216, 8.062], [7.768, 0.681, 8.616], [3.17, 9.232, 7.367], [5.41, 7.195, 6.608], [3.944, 3.949, 9.987], [7.46, 5.888, 9.969], [0.506, 9.888, 12.599], [5.585, 6.609, 8.123], [2.811, 0.039, 6.473], [3.246, 1.411, 10.582], [9.612, 7.793, 6.888], [8.996, 4.578, 7.764], [4.389, 8.449, 6.676], [5.712, 3.369, 7.976], [4.087, 7.767, 12.886], [4.187, 10.468, 23.942], [0.912, 5.798, 16.784], [5.66, 10.469, 22.557], [3.047, -0.02, 20.307], [2.895, 8.725, 24.314], [8.18, 6.967, 22.362], [6.994, 8.756, 20.594], [9.811, 7.015, 18.74], [0.442, 1.55, 18.315], [8.183, 3.468, 22.363], [1.792, 8.682, 20.721], [4.187, 3.468, 23.944], [6.772, 5.221, 22.848], [9.52, 8.92, 20.311], [3.257, 3.155, 20.343], [5.655, 6.969, 22.554], [0.088, 1.718, 24.365], [0.088, 8.719, 24.367], [8.28, 3.424, 20.224], [6.987, 5.231, 20.753], [0.579, 5.481, 19.052], [9.482, 1.759, 19.696], [9.524, 5.107, 20.31], [2.934, 10.469, 22.356], [5.335, 8.717, 24.37], [7.104, 6.908, 18.782], [9.439, 3.468, 23.945], [1.82, 5.201, 20.633], [1.521, 5.223, 22.842], [1.895, 7.076, 18.824], [2.812, 2.52, 18.327], [10.376, 2.028, 16.47], [1.525, 1.72, 22.841], [0.403, 6.971, 22.552], [4.859, 4.069, 17.494], [6.775, 1.718, 22.85], [7.137, 8.706, 16.96], [1.742, 1.792, 20.72], [5.81, 8.575, 18.819], [8.448, 7.016, 20.244], [5.659, 3.469, 22.557], [7.189, 1.735, 20.802], [1.524, 8.721, 22.84], [0.408, 10.47, 22.551], [0.086, 5.22, 24.367], [5.333, 5.22, 24.37], [2.112, 0.455, 16.526], [5.923, 5.231, 18.967], [9.437, 6.969, 23.944], [8.185, 10.462, 22.364], [2.638, 3.713, 15.998], [6.905, 0.061, 18.627], [1.567, 10.465, 18.896], [8.254, 0.077, 20.221], [2.932, 3.471, 22.36], [9.442, 10.466, 23.943], [8.146, 5.221, 24.318], [8.148, 1.721, 24.319], [0.528, 8.684, 18.86], [2.892, 5.224, 24.313], [3.745, 9.586, 14.704], [9.48, 10.264, 18.002], [6.773, 8.719, 22.847], [2.928, 6.978, 22.358], [0.407, 3.471, 22.552], [2.896, 1.721, 24.313], [4.184, 6.97, 23.942], [5.336, 1.718, 24.37], [3.266, 6.963, 20.212], [4.312, 4.923, 20.178], [8.146, 8.718, 24.32], [0.574, 3.88, 16.149], [8.989, 2.014, 14.378], [2.451, 7.309, 15.07], [5.229, 0.98, 13.664], [7.764, 6.573, 14.577], [9.12, 5.845, 14.218], [1.412, 2.328, 13.043], [8.183, 7.65, 11.526], [10.437, 6.919, 14.667], [3.762, 2.958, 16.954], [4.517, 1.497, 16.096], [0.892, 3.41, 14.195], [0.569, 0.719, 13.491], [4.272, 9.681, 17.662], [7.32, 3.829, 18.606], [6.473, 9.043, 12.779], [5.747, 4.149, 13.176], [0.736, 8.449, 16.808], [3.613, 10.46, 16.304], [4.74, 2.984, 12.175], [4.319, 1.545, 20.33], [7.575, 0.579, 15.794], [7.86, 10.175, 17.164], [4.829, 4.655, 14.36], [8.992, 5.405, 12.442], [0.51, 3.651, 18.261]]}, "run_times": ["melt and quench of 2 cells with the learned potential PET-MAD, 64 runs (169 atoms): 2,301 to 7,429 s each on 4 vCPUs (AMD EPYC, Intel Xeon).", "r²SCAN relaxation, 128 runs (169 atoms): 111 to 795 s each on 16 vCPUs (AMD EPYC, Intel Xeon).", "HSE06 single point, 4 runs (169 atoms): 723 to 1,147 s each on 16 vCPUs (AMD EPYC, Intel Xeon)."]}